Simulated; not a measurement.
{"formula": "Ir2TiSn", "space_group": "I4/mmm", "property": "electric field gradients and quadrupole couplings", "method": {"name": "r²SCAN", "program": "dft", "known_error": "These runs use's own PAW data, which differ from the ground state's."}, "notes": ["The gradients are for atoms at rest. Vzz is the tensor's principal value of largest size. A coupling is the size of eQVzz/h, for the isotope's tabulated quadrupole moment Q (Stone, IAEA, INDC(NDS)-0833, 2021).", "Spin–orbit coupling is left out, which can move the gradients at and beside Ir and Sn. In our tests it moved some heavy elements' by next to nothing, and Bi's in Bi₂Se₃ by over half."], "caution": "Some of these results are doubtful; see the notes after them.", "structure": {"cell": {"a": 4.106, "c": 7.462}, "sites": [["Ir", "4d", 0, 0.5, 0.25], ["Ti", "2a", 0, 0, 0], ["Sn", "2b", 0, 0, 0.5]], "relaxed_in": "r²SCAN", "starting_structure": "a calculated one from the Alexandria database"}, "values": {"sites": {"Ir": {"Vzz_1e21_V_per_m2": -0.5, "asymmetry": 0.0, "Vzz_axis": "along c", "isotope": "191Ir", "quadrupole_coupling_size_MHz": 9.85, "highest_NQR_line_MHz": 4.93}, "Ti": {"Vzz_1e21_V_per_m2": -2.0, "asymmetry": 0.0, "isotope": "49Ti", "quadrupole_coupling_size_MHz": 11.9, "highest_NQR_line_MHz": 2.56}, "Sn": {"Vzz_1e21_V_per_m2": 4.12, "asymmetry": 0.0}}}, "ground_state": {"method": "r²SCAN", "program": "dft", "energy_above_hull_meV_per_atom": 37, "magnetic_order": "none"}, "notes_on_the_results": {"notes": ["By Löwdin's projections in the DFT code, Ir's d orbitals hold 8.13 electrons, and dxy + dx²−y² − (dxz + dyz)/2 − dz² is −0.14, with z along the axis of Vzz. These counts move charge from anions to cations, so they compare only between sites with like neighbours, and to about 0.03 electron. A positive imbalance makes Vzz more positive, but uneven p orbitals, which aren't counted, often outweigh it.", "The gradient at Ir is less sure than the known error says.", "At Ti and Sn, a coarser mesh of k-points may change the gradient by up to a quarter, or by 0.04 × 10²¹ V/m² where it is small."]}, "run_times": {"this_property": ["r²SCAN single point with electric field gradients (4 atoms, 16,000 k-points): 2.2 min on 4 vCPUs (Intel Xeon).", "r²SCAN single point with electric field gradients on a coarser k-mesh as a check (4 atoms, 6,400 k-points): 21 s on 4 vCPUs (AMD EPYC).", "r²SCAN single point (4 atoms, 3,456 k-points): 19 s on 4 vCPUs (AMD EPYC).", "Together these used 11 vCPU-minutes."]}}